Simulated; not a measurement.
{"formula": "C30H18F4", "space_group": "P-1", "property": "refractive index and optical absorption", "method": {"name": "r²SCAN+rVV10 by independent particles, moved to HSE06's gap, without excitons, local fields, phonons or spin–orbit coupling", "program": "dft", "known_error": "In our tests on three crystals of molecules or rare-gas atoms the refractive index was 6 to 9% too high, partly because their relaxed cells are denser than the measured ones."}, "notes": ["Local fields, which are strong in a molecule or a molecular ion, would lower the index most along its bonds, and can halve the birefringence.", "The onsets rest on HSE06's gap, which is too narrow in such crystals, and leave out excitons, which lower a real edge and so take back much of that error, or reverse it. In our two tests, that gap lay 0.3 and 0.4 eV above the measured edge of absorption.", "Coordinates of k are in the reciprocal axes of the conventional cell."], "caution": "The crystal's structure or ground state is in some doubt; see the notes after the results.", "structure": {"cell": {"a": 3.8, "b": 9.592, "c": 13.741, "alpha": 79.03, "beta": 87.42, "gamma": 86.07}, "sites": [["C", "2i", -0.0007, 0.1502, 0.4837], ["C", "2i", 0.0126, 0.301, 0.4652], ["C", "2i", 0.1475, 0.9236, 0.4263], ["C", "2i", 0.1515, 0.0739, 0.4098], ["C", "2i", 0.1624, 0.3732, 0.3797], ["C", "2i", 0.2292, 0.8749, 0.2553], ["C", "2i", 0.2898, 0.861, 0.0801], ["C", "2i", 0.294, 0.8422, 0.3526], ["C", "2i", 0.3169, 0.3923, 0.8828], ["C", "2i", 0.3201, 0.1533, 0.3245], ["C", "2i", 0.3231, 0.2981, 0.309], ["C", "2i", 0.3687, 0.7996, 0.1781], ["C", "2i", 0.3921, 0.3351, 0.9807], ["C", "2i", 0.4081, 0.7926, 0.0041], ["C", "2i", 0.4294, 0.3302, 0.8035], ["H", "2i", 0.0523, 0.9669, 0.229], ["H", "2i", 0.0995, 0.6402, 0.4798], ["H", "2i", 0.133, 0.9606, 0.0649], ["H", "2i", 0.1653, 0.4883, 0.367], ["H", "2i", 0.2973, 0.3865, 0.0411], ["H", "2i", 0.3575, 0.3823, 0.7295], ["H", "2i", 0.4565, 0.0973, 0.2714], ["H", "2i", 0.4581, 0.3543, 0.2438], ["H", "2i", 0.4627, 0.748, 0.3804], ["F", "2i", 0.122, 0.5171, 0.8649], ["F", "2i", 0.3232, 0.8518, 0.9102]], "relaxed_in": "r²SCAN+rVV10", "starting_structure": "a measured one from the Crystallography Open Database"}, "values": {"refractive_index_at_long_wavelengths": 2.05, "electronic_permittivity": 4.21, "refractive_index_at_589_nm": 2.68, "refractive_index_at_589_nm_by_polarisation": {"at 17° from a": 1.73, "at 30° from b": 2.24, "at 28° from c": 3.68}, "birefringence_at_long_wavelengths": 0.753, "birefringence_at_589_nm": 1.946, "abbe_number": null, "onset_of_direct_absorption_at_1_per_μm_eV": 2.22, "onset_above_band_gap_eV": 0.18, "onset_of_direct_absorption_at_10_per_μm_eV": 2.23, "direct_absorption_at_589_nm_per_μm": 0, "efficiency_of_an_ideal_solar_cell_0.5_μm_thick_by_direct_absorption_percent": 9.9}, "ground_state": {"method": "r²SCAN+rVV10", "program": "dft", "energy_above_hull_meV_per_atom": 221, "magnetic_order": "none"}, "notes_on_the_results": {"notes": ["Every transition is moved up by 0.50 eV, which makes the least direct gap 2.22 eV, as in HSE06. The band gap in HSE06 is 2.04 eV, and without phonons nothing is absorbed between the two.", "The transition across r²SCAN+rVV10's least direct gap, at the zone-boundary point k = (0, 0, 0.5), is weak: its Kane energy 2|p|²/m is 0.96 eV, as a mean over polarisations. The first transition at that point whose mean Kane energy is 1 eV or more lies 1.57 eV higher. But absorption is strong just above that gap, so the transition across the least direct gap doesn't describe the edge.", "Some polarisation reaches 1 per μm at 2.22 eV, and each has done so by 3.41 eV. But they don't all reach it at once until 3.74 eV.", "Up to 9 eV, the mean ε₂, smoothed by 0.1 eV, has 5 peaks, of which the lowest in energy and the most prominent are 7.2 at 2.4 eV, 6.2 at 4.0 eV, 3.6 at 4.7 eV and 3.8 at 5.9 eV.", "The mean index doesn't rise from 656 nm to 486, where it is 2.37 and 0.35, so it has no Abbe number.", "Sunlight (AM1.5G) offers 13.7 mA/cm² above the band gap of 2.04 eV, of which a film 500 nm thick on a mirror, with no reflection at its front, absorbs 6.2 by direct transitions. With only the radiative loss of a perfect absorber with that gap, a film's efficiency would be 9.9%.", "The remaining notes are on the crystal's structure and ground state.", "Its volume ends 7% smaller than in the measured structure from which it began. The calculation leaves out thermal and zero-point expansion.", "In our tests on crystals of molecules, so narrow a gap in r²SCAN+rVV10 was typically 25 to 40% narrower than HSE06's, which may itself be too narrow."]}, "run_times": {"this_property": ["HSE06 single point with band energies (52 atoms, 24 k-points, bands at 6 k-points): 30 s on 32 vCPUs (Intel Xeon).", "r²SCAN+rVV10 single point with independent-particle optics (52 atoms, 36 k-points, 205 bands, k·p interpolation between the k-points): 32 s on 16 vCPUs (AMD EPYC).", "r²SCAN+rVV10 single point with independent-particle optics (52 atoms, 36 k-points, 1 k-point for the optics, 67 empty bands): 24 s on 16 vCPUs (AMD EPYC).", "Together these used 31 vCPU-minutes."]}}